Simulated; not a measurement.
{"defect": "a vacancy of N", "place": "4.3 Å inside the electrode from interface 1", "stack": "amorphous Ta₂O₅ between TiN(001) electrodes with 5.2 more O per nm²", "series": ["A vacancy of N, in a stack of amorphous Ta₂O₅ between TiN(001) electrodes with 5.2 more O per nm², by its depth"], "model": "The clean cell has 282 atoms and an area of 116 Å², with sides of 10.8 and 10.8 Å. It repeats the electrode and the oxide with no vacuum, so it's a shorted capacitor with two interfaces, whose outer planes of metal are 21.3 Å apart. The electrode is 5 atomic planes of rock-salt TiN(001). It has r²SCAN's lattice. The oxide has 6 O atoms beyond its formula for each interface. So thin a glass lies partly in layers along the electrodes. The learned potential PET-MAD melted the oxide and cooled it over 19 ps to its bulk's density, with springs that kept the electrode whole and the layers from mixing. r²SCAN took the lowest of 3 such stacks, tried 28 local disturbances on it (none of the last round lowered it by over 0.06 eV), and relaxed its atoms and period. It is one model, and a real interface has many structures. A barrier comes from a straight line through the oxide's inner potentials, extended towards the metal, though in a glass they can bend. ", "method": "Plane-wave PAW DFT, with waves that fade out about a cutoff of 510 eV and end at 561, a shifted 2×2×1 k-mesh and 0.2 eV of Gaussian smearing, extrapolated to none. The meta-GGA r²SCAN relaxed all the atoms. The screened hybrid HSE06, the meta-GGA LAK and the GGA PBEsol are single points on its structures. Each functional's last run had a search for lower electronic states, and a free spin unless a note says otherwise. A hybrid gives the oxide the widest gap of these, and is the least suited to the metal. The learned potential PET-MAD relaxed 16 starts at this site. r²SCAN relaxed 1 of the resulting forms. Before r²SCAN's lowest form was chosen, another learned potential relaxed 64 distortions of the best so far, which gave no new form to try. The lattice is the clean stack's. Every formation energy includes r²SCAN's step to a 4×4×1 mesh, which is −0.18 eV. The oxide's band edges are its bulk's in the same functional, lined up by the potential at its inner atoms. A glass's lie in the tails of its bands. The cell is neutral, so any charge on the defect comes from the electrodes, whose Fermi level sets it. Every value is for this cell's 8.6 × 10¹³ defects per cm², with no correction to a lone defect. Inside the oxide that density favours smaller charges, lowers a positive defect's levels and raises a negative one's. No value has vibrations or temperature.", "known_errors": "Against 10 measured barriers for electrons, in stacks with stoichiometric interfaces, HSE06 was 1.34 eV off on average (42% of their size), mostly too low. That failed our check, as it did no better between like cases than predicting no change. Against 8 measured barriers for electrons, in stacks with oxidised interfaces, HSE06 was 0.80 eV off on average (25% of their size), mostly too low. That failed our check, as it did no better between like cases than predicting no change. A defect's shift of the barrier had the measured sign in 9 of 9 cases in HSE06, as a median over sites, though 7 of those medians were under 0.1 eV. No formation energy or size of a shift was checked. Where this model's barriers differ from a real gate's, a defect inside the oxide can take another charge there, and its energy differs by about its charge times that. In r²SCAN, doubling the cell's area (at one k-point) lowered the formation energies of charged defects inside the oxide by 0.07 to 0.21 eV in HfO₂ (four cases, averaging 3.5% of their mean size) and by 0.4 to 0.5 eV in SiO₂ (three, 23%). It moved two in amorphous Al₂O₃ by −0.1 and +0.7 eV, the second of which had rebuilt the small cell's glass, and two at an interface by up to 0.06 eV. A harder search, from other random starts, agreed within 0.02 eV in 22 of 23 sampled cases, and lowered one O vacancy in a glass by 1.4 eV (23%). Both used only PET-MAD. Further starts from another learned potential lowered 5 of 50 cases by over 0.1 eV, by a median of 0.4 eV (19%) and up to 4.8, and the method says whether this case had those. No search annealed, so a lower form can still be missed, above all in a glass.", "notes": ["In HSE06, LAK and r²SCAN the program warned that some Bader basins are unstable, as they can be in a metal, so those atoms' charges are less sure."], "conventions": "A formation energy exchanges atoms with N₂ molecules. Edges and peaks count from the Fermi level, and the near atoms' places from the defect, with z rising through the oxide from interface 1 to 2. The barrier runs from the Fermi level to the oxide's conduction edge. The bands' shift fades towards a far electrode because the two are shorted. The barrier's shift follows that of the bands back to the nearer interface, and a positive one raises the electrode's effective work function.", "the_site_in_the_clean_stack_in_r²SCAN": [{"atom": "N60", "bonds_angstrom": ["Ti 2.09", "Ti 2.09", "Ti 2.12", "Ti 2.12", "Ti 2.13", "Ti 2.13"], "bader_charge": -1.85}], "formation_energy_eV": {"HSE06": 2.8, "LAK": 2.97, "r²SCAN": 3.12, "PBEsol": 2.88}, "electron_barrier_of_the_clean_interface_eV": {"HSE06": 1.35, "LAK": 1.17, "r²SCAN": 1.09, "PBEsol": 0.96}, "shift_of_that_barrier_eV": {"HSE06": 0.06, "LAK": 0.05, "r²SCAN": 0.04, "PBEsol": 0.04}, "agreement_of_the_functionals": {"formation_energy": "the same sign in all, with a spread of 0.32 eV, or 11% of its mean size", "shift_of_the_barrier": "the same sign in all, with a spread of 0.02 eV"}, "relaxed_structure": {"r²SCAN": {"bonds_angstrom": {"Ti94": {"N112": 2.01, "N82": 2.11, "N83": 2.11, "N89": 2.12, "N90": 2.13}, "Ti42": {"N8": 1.96, "N38": 2.1, "N31": 2.11, "N37": 2.12, "N30": 2.15}, "Ti71": {"N53": 2.04, "N89": 2.11, "N68": 2.11, "N59": 2.14, "N37": 2.14}, "Ti72": {"N69": 2.04, "N61": 2.11, "N68": 2.14, "N38": 2.14, "N90": 2.14}, "Ti65": {"N55": 2.05, "N83": 2.11, "N54": 2.11, "N31": 2.14, "N61": 2.14}, "Ti64": {"N70": 2.05, "N30": 2.08, "N59": 2.11, "N54": 2.14, "N82": 2.17}}, "distances_across_the_vacancy_angstrom": {"Ti42–Ti72": {"now": 3.02, "clean": 2.92}, "Ti94–Ti65": {"now": 3.05, "clean": 2.95}, "Ti94–Ti71": {"now": 3.07, "clean": 2.97}, "Ti42–Ti64": {"now": 3.06, "clean": 2.98}, "Ti42–Ti71": {"now": 3.08, "clean": 2.99}, "Ti42–Ti65": {"now": 3.08, "clean": 2.99}}, "largest_move_of_a_host_atom_angstrom": {"within 5 Å": 0.08, "beyond": 0.03}, "near_atoms_angstrom": {"Ti42": [-0.03, 0.01, -2.14], "Ti94": [0.02, 0.0, 2.15], "Ti65": [-0.41, 2.16, 0.04], "Ti71": [0.42, -2.16, -0.01], "Ti72": [-2.16, -0.42, -0.04], "Ti64": [2.16, 0.42, -0.05], "N90": [-2.07, -0.41, 2.1], "N89": [0.42, -2.08, 2.1], "N31": [-0.41, 2.08, -2.1], "N68": [-1.66, -2.49, -0.04], "N82": [2.09, 0.42, 2.12], "N59": [2.5, -1.66, -0.01], "N30": [2.07, 0.42, -2.13], "N61": [-2.5, 1.67, -0.02], "N37": [0.42, -2.06, -2.14], "N83": [-0.4, 2.08, 2.14], "N54": [1.67, 2.51, -0.01], "N38": [-2.09, -0.41, -2.17], "N8": [-0.01, 0.03, -4.1], "N112": [0.0, 0.01, 4.16], "N53": [0.83, -4.16, -0.03], "N69": [-4.16, -0.82, -0.03], "N55": [-0.82, 4.17, -0.04], "N70": [4.16, 0.84, 0.0]}}}, "electrons": {"HSE06": {"oxide_edges_nearest_the_defect_in_the_clean_stack_eV": {"valence": -3.43, "conduction": 1.35}, "bader_charges": {"Ti94": 1.68, "Ti42": 1.68, "Ti71": 1.58, "Ti72": 1.55, "Ti65": 1.57, "Ti64": 1.57}, "their_changes_from_the_clean_stack": {"Ti94": -0.25, "Ti42": -0.26, "Ti71": -0.28, "Ti72": -0.29, "Ti65": -0.28, "Ti64": -0.28}, "spin_on_the_near_atoms_muB": 0.0, "shift_of_the_oxide's_bands_eV_by_distance_from_that_interface": {"4 Å": 0.05, "7 Å": 0.05, "10 Å": 0.05, "13 Å": 0.05, "17 Å": 0.04}}, "LAK": {"oxide_edges_nearest_the_defect_in_the_clean_stack_eV": {"valence": -2.74, "conduction": 1.17}, "bader_charges": {"Ti94": 1.71, "Ti42": 1.71, "Ti71": 1.61, "Ti72": 1.57, "Ti65": 1.59, "Ti64": 1.59}, "their_changes_from_the_clean_stack": {"Ti94": -0.25, "Ti42": -0.26, "Ti71": -0.28, "Ti72": -0.3, "Ti65": -0.28, "Ti64": -0.29}, "spin_on_the_near_atoms_muB": 0.0, "shift_of_the_oxide's_bands_eV_by_distance_from_that_interface": {"4 Å": 0.04, "7 Å": 0.04, "10 Å": 0.04, "13 Å": 0.04, "17 Å": 0.03}}, "r²SCAN": {"oxide_edges_nearest_the_defect_in_the_clean_stack_eV": {"valence": -2.63, "conduction": 1.09}, "bader_charges": {"Ti94": 1.64, "Ti42": 1.64, "Ti71": 1.55, "Ti72": 1.52, "Ti65": 1.54, "Ti64": 1.54}, "their_changes_from_the_clean_stack": {"Ti94": -0.25, "Ti42": -0.26, "Ti71": -0.27, "Ti72": -0.28, "Ti65": -0.27, "Ti64": -0.28}, "spin_on_the_near_atoms_muB": 0.0, "shift_of_the_oxide's_bands_eV_by_distance_from_that_interface": {"4 Å": 0.04, "7 Å": 0.04, "10 Å": 0.04, "13 Å": 0.04, "17 Å": 0.03}}, "PBEsol": {"oxide_edges_nearest_the_defect_in_the_clean_stack_eV": {"valence": -2.3, "conduction": 0.96}, "bader_charges": {"Ti94": 1.55, "Ti42": 1.55, "Ti71": 1.47, "Ti72": 1.45, "Ti65": 1.46, "Ti64": 1.46}, "their_changes_from_the_clean_stack": {"Ti94": -0.23, "Ti42": -0.24, "Ti71": -0.25, "Ti72": -0.26, "Ti65": -0.25, "Ti64": -0.25}, "spin_on_the_near_atoms_muB": 0.0, "shift_of_the_oxide's_bands_eV_by_distance_from_that_interface": {"4 Å": 0.04, "7 Å": 0.04, "10 Å": 0.04, "13 Å": 0.04, "17 Å": 0.03}}}, "run_times": ["search of the defect's forms with the learned potential PET-MAD (281 atoms): 131 s on 16 vCPUs (Intel Xeon).", "relaxation with r²SCAN, 2 runs (281 to 282 atoms): 140 to 769 s each on 16 vCPUs (AMD EPYC, Intel Xeon).", "single point with r²SCAN, 4 runs (281 to 282 atoms): 389 to 968 s each on 32 vCPUs (AMD EPYC, Intel Xeon).", "relaxations with a learned potential, and not DFT (281 atoms): 11 s on one shared H100.", "single point with HSE06, 2 runs (281 to 282 atoms): 217 to 228 s each on one H200.", "single point with LAK, 2 runs (281 to 282 atoms): 669 to 757 s each on 32 vCPUs (AMD EPYC).", "single point with PBEsol, 2 runs (281 to 282 atoms): 450 to 701 s each on 32 vCPUs (AMD EPYC, Intel Xeon)."]}